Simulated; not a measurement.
{"formula": "CoInTiTe3", "space_group": "P2_1/m", "property": "relaxed structure and formation energy", "method": {"name": "r²SCAN+rVV10", "program": "dft"}, "notes": ["A learned potential took the relaxation's first steps, and DFT finished it. No distortion of lower symmetry was looked for, except any that an order of spins or orbitals brings, so the crystal may be unstable against one.", "The values with spin–orbit coupling rest on a further run, with no atom moved and the spins started along c. All the others leave it out.", "The hull is built from a list of measured and predicted phases of these elements, in the same method. Most of those were relaxed by a learned potential and then loosely by DFT, which in a few left the potential's cell as it was.", "In our tests the cohesive energies of 22 transition metals missed by 0.4 eV per atom on average, and a compound carries its elements' errors in proportion.", "A label such as Te1 counts that element's sites, in the structure's order.", "Our list of phases has no other structure of this formula, so none was compared.", "A non-collinear magnetic order, of which none was calculated, may be lower.", "Its gap is called direct or indirect in the zone of the magnetic cell, which is twice as large as the crystal's primitive cell and folds its bands.", "r²SCAN's large moments can open a gap in a chalcogenide or pnictide of Fe, Co or Ni that is really a metal, as FeSe is, though a real gap may also be over twice as wide.", "r²SCAN+rVV10 can choose the wrong magnetic order, or give one to a crystal that really has none.", "r²SCAN puts the magnetic metals Cr, Fe and Co too low in energy beside many of their compounds, so this crystal's energy above the hull may be too high."], "caution": "Some of these results are doubtful; see the notes after them.", "values": {"formation_energy_eV_per_atom": -0.439, "energy_above_hull_meV_per_atom": 122, "cohesive_energy_eV_per_atom": 3.78, "band_gap_eV": 0.13, "gap_is_direct": false, "least_direct_gap_eV": 0.28, "density_g_per_cm3": 6.4, "volume_Å3_per_atom": 26.13, "magnetic_order": "antiferromagnetic", "kind_of_order_is_decided_in_this_method": true, "net_moment_μB_per_formula_unit": 0.0, "formation_energy_with_spin_orbit_eV_per_atom": -0.431, "band_gap_with_spin_orbit_eV": 0.11, "dimensions_of_bonding": 3, "is_polar": false, "nearest_neighbours_Å": {"Co–Te": 2.57, "Ti–Te": 2.69, "In–Te": 3.16}, "neighbours": {"Co": "4 Te (1 at 2.57, 2 at 2.60 and 1 at 2.63 Å), 2 Co at 2.81 Å and 2 Ti at 2.97 Å [CoTe₄ tetrahedron, angles 96 to 116°]", "In": "7 Te at 3.16 to 3.57 Å [1 more Te at 4.22 Å]", "Ti": "6 Te at 2.69 to 2.88 Å and 2 Co at 2.97 Å [TiTe₆ octahedron, angles 75 to 107°]", "Te1": "3 Co (2 at 2.60 and 1 at 2.63 Å), 1 Ti at 2.69 Å and 3 In (1 at 3.49 and 2 at 3.57 Å)", "Te2": "1 Co at 2.57 Å, 2 Ti at 2.75 Å and 2 In at 3.40 Å", "Te3": "3 Ti (2 at 2.85 and 1 at 2.88 Å) and 2 In at 3.16 Å"}, "shortest_distances_of_other_pairs_Å": {"In–In": 3.87, "Ti–Ti": 3.87}, "lowest_mixture_of_other_formulas": [{"formula": "TiTe2", "space_group": "P-3m1", "share_of_atoms": 0.5, "formation_energy_eV_per_atom": -0.83, "structure_is_from": "the Materials Project"}, {"formula": "InTe", "space_group": "R3m", "share_of_atoms": 0.333, "formation_energy_eV_per_atom": -0.439, "structure_is_by_analogy": true}, {"formula": "Co", "share_of_atoms": 0.167}], "energy_above_that_mixture_meV_per_atom": 122}, "structure": {"cell": {"a": 8.399, "b": 3.873, "c": 10.568, "beta": 114.22}, "sites": [["Co", "2e", 0.0244, 0.25, 0.1028], ["In", "2e", 0.4845, 0.25, 0.7814], ["Ti", "2e", 0.9637, 0.25, 0.6809], ["Te", "2e", 0.2002, 0.25, 0.9466], ["Te", "2e", 0.2804, 0.25, 0.3437], ["Te", "2e", 0.8305, 0.25, 0.3822]], "relaxed_in": "r²SCAN+rVV10", "before_relaxation": {"source": "a calculated one from the Alexandria database", "space_group": "P2_1/m", "cell": {"a": 8.606, "b": 3.782, "c": 10.547, "beta": 113.16}, "sites": [["Co", "2e", 0.0194, 0.25, 0.0987], ["In", "2e", 0.4832, 0.25, 0.7881], ["Ti", "2e", 0.965, 0.25, 0.6853], ["Te", "2e", 0.1945, 0.25, 0.9506], ["Te", "2e", 0.2719, 0.25, 0.3321], ["Te", "2e", 0.8326, 0.25, 0.3864]]}}, "notes_on_the_results": {"notes": ["Through its 4 Te, Co shares edges with 2 Co, 3 In and 2 Ti, and corners with 2 Co (Co–Te–Co 96°), 5 In and 1 Ti. Through its 7 Te, In shares faces with 2 In and 1 Ti, edges with 3 Co, 2 In and 1 Ti, and corners with 5 Co and 8 Ti. Through its 6 Te, Ti shares a face with 1 In, edges with 2 Co, 1 In and 4 Ti, and corners with 1 Co and 8 In.", "The formation energy is relative to ferromagnetic fcc Co (lower in r²SCAN+rVV10 than its usual form), fcc In, ω-Ti (lower in r²SCAN+rVV10 than its usual form) and trigonal Te.", "In its magnetic order, a distortion strains the crystal by up to 0.2% and shifts atoms by up to 0.01 Å, which is averaged out in the structure that is given.", "Spin–orbit coupling changes the gap by at most a third, and on average narrows the direct gaps by under a third of the least one, so the bands are taken not to be inverted by it. Its band edges weren't searched for again with spin–orbit coupling, so its gap with that may be too wide."], "on_the_method": {"known_error": "On compounds with a large volume per atom in our tests, it missed measured formation enthalpies by 0.06 eV per atom and volumes by 1.7% on average. Its competing phases and elements may have used any of our builds. Put on one zero, their energies agreed within 0.13 meV per atom in nine of ten, but about one magnetic run in fifty ended in another state."}}, "run_times": {"relaxation_and_ground_state": ["The learned potential PET-OMat, first guess at the structure, which DFT may not use (12 atoms): 9 s on 4 vCPUs (AMD EPYC).", "r²SCAN+rVV10 single point (12 atoms, 36 k-points, spin-polarised): 45 s on 4 vCPUs (Intel Xeon).", "r²SCAN+rVV10 single point, 20 runs (light settings): from 10 s (12 atoms, 144 k-points, spin-polarised) to 93 s (24 atoms, 72 k-points, spin-polarised) on 16 vCPUs, summing to 13 min.", "r²SCAN+rVV10 relaxation, 4 runs (spin-polarised): from 56 s (12 atoms, 120 k-points, 9 steps) to 3.6 min (24 atoms, 72 k-points, 7 steps) on 16 vCPUs (Intel Xeon), summing to 7.8 min.", "r²SCAN+rVV10 single point with band energies, 3 runs (24 atoms, spin-polarised): from 38 s (24 k-points, bands at 16 k-points) to 6.4 min (160 k-points, bands at 66 k-points) on 16 vCPUs (Intel Xeon), summing to 10 min.", "r²SCAN+rVV10+SOC single point with band energies (24 atoms, 24 k-points, bands at 16 k-points): 2.2 min on 16 vCPUs (Intel Xeon).", "Together these used 8.8 vCPU-hours."]}}